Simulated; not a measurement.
{"subject": "Segregation of B to the coincidence interface of Mo(110) with bcc Ta(110)", "series": ["Guests at the coincidence interface of Mo(110) with bcc Ta(110), in which the guest changes", "B at the interfaces of Mo (bcc), in which the other material or the faces that meet changes"], "method": "Plane-wave PAW r²SCAN, at a cutoff of 450 eV, with no spin–orbit coupling, zero-point energy or entropy. The periodic cell has 87 sites and one guest for every 0.63 nm² of the interface, 8.2 Å from its images. Its size is fixed, and its second interface, whose atoms are held, is 13.6 Å away across the Mo. The learned potential PET-MAD proposed forms at the interface from 86 starts. r²SCAN relaxed 7 of those forms, mostly the likeliest to be lowest. The perfect crystal, in a cell of 128 sites, was searched likewise. The starts had the guest both on sites and in holes, and an atom that it replaces goes to the perfect crystal. The interface has more symmetry than the whole cell, so some of the forms that were relaxed may be near copies. Only the lowest of any that match is listed. A guest beside a vacancy wasn't tried, and a large one may lie lower there. Nor was it tried on the sites of the Ta or inside that, where it may lie lower. Relaxations ran to 0.015 eV/Å, looser than the program's default, on 6 k-points with a Gaussian smearing of 0.25 eV. Each energy is a single point on 38 k-points, at a smearing of 0.15 eV, with a search for lower electronic states, extrapolated to no smearing. In those the program solves a few k-points and interpolates to the rest, which isn't its default, and the search's trials take a coarser mesh. The other cells' meshes are about as dense. The other methods are such single points on r²SCAN's lowest structures, scaled to their own volume of Mo: PBEsol (300 eV, lengths × 0.9932) and RPBE (300 eV, lengths × 1.008). Neighbours are an element's atoms up to 1.25 times as far as its nearest. A segregation energy is a form's energy less that of the guest's lowest form in the perfect crystal, so a negative one means that the interface binds it. Whether the guest would dissolve or precipitate isn't tested.", "known_errors": "In our tests on 6 cases at interfaces, twice the area moved the lowest segregation energy by 0.04 eV on average (8% of the mean size, and at most 0.11 eV), and the change in the work of separation by 0.07 eV on average (8% of the mean size, and at most 0.18 eV). Harder searches on other potentials found a form over 0.05 eV lower, in the bulk or at the interface, in none of 20 random cases, and on the faces in 4 of 20. None of those tests had a compound wire or SiO2. ", "lab_check": "Too few measurements could be compared to pass or fail our segregation energies at interfaces. Against the only one, a loosely measured enthalpy at Al's interface with Al₂O₃, r²SCAN bound the guest too weakly, by 57% of the measured size.", "clean_interface": {"method": "r²SCAN", "surface_cells_of_wire_and_partner": [9, 8], "angle_between_their_shortest_lattice_vectors_deg": 19.5, "wire_strain_percent": 0, "partner_principal_strains_percent": [1.1, 1.1], "wire_thickness_A": 13.6, "partner_thickness_A": 9.3, "wire_atoms_in_a_full_layer": 9, "wire_atoms_added_at_the_interface": 1, "wires_outer_layers": [{"atoms": 1, "spacing_from_the_partners_first_layer_A": 0.08}, {"atoms": 9, "spacing_from_the_partners_first_layer_A": 2.32}], "pairs_across_the_interface": {"Mo-Ta": {"shortest_A": 2.66, "within_3.89_A": {"pairs_per_nm2": 64.9, "mean_A": 3.0}}}, "work_of_separation_J_m2": 5.29, "parted_face": "The faces keep the interface's own arrangement or number of atoms, so they aren't both perfect.", "work_of_adhesion_against_a_perfect_face_J_m2": 5.01, "work_of_parting_one_layer_within_the_wire_J_m2": 6.02, "found_by": "learned potentials' searches over translations and the number of the wire's atoms, with the lowest forms relaxed in r²SCAN. The orientation and termination were chosen, and the interface was kept sharp."}, "doubts": ["Some of these results are doubtful; see the notes after them."], "in_the_perfect_crystal": [{"form": "interstitial", "r²SCAN": {"nearest_site_of_the_clean_cell_A": 1.58, "guest_to_neighbours_A": {"Mo": [1.98, 1.98, 2.2, 2.2, 2.21, 2.21]}, "guest_Voronoi_volume_A3": 9.6, "largest_move_of_the_host_A": 0.41, "guest_Bader_charge_e": -1.09}}, {"form": "in place of Mo", "r²SCAN": {"site_without_the_guest": {"neighbours": "14 Mo at a mean 2.91 Å", "Voronoi_volume_A3": 15.6}, "guest_off_that_site_A": 0.5, "guest_to_neighbours_A": {"Mo": [2.45, 2.45, 2.45, 2.46, 2.62, 3.02, 3.02, 3.03, 3.03]}, "guest_Voronoi_volume_A3": 14.9, "largest_move_of_the_host_A": 0.05, "guest_Bader_charge_e": -0.77, "above_the_lowest_eV": 0.35}}], "at_the_interface": [{"form": "in place of Mo, 1.0 Å from the plane, towards the Ta (the roomiest site)", "r²SCAN": {"site_without_the_guest": {"neighbours": "4 Mo at a mean 2.96 Å and 7 Ta at a mean 2.81 Å", "Voronoi_volume_A3": 16.6}, "guest_off_that_site_A": 0.54, "guest_to_neighbours_A": {"Mo": [2.4, 2.41, 2.85, 2.85], "Ta": [2.42, 2.64, 2.64, 2.64, 2.65, 2.97]}, "guest_Voronoi_volume_A3": 13.5, "largest_move_of_the_host_A": 0.61, "guest_Bader_charge_e": -1.24, "segregation_energy_eV": -1.94}}, {"form": "interstitial, on the plane", "r²SCAN": {"nearest_site_of_the_clean_cell_A": 1.3, "guest_to_neighbours_A": {"Mo": [2.04, 2.08, 2.16, 2.16], "Ta": [2.21, 2.22]}, "guest_Voronoi_volume_A3": 9.9, "largest_move_of_the_host_A": 0.81, "guest_Bader_charge_e": -1.3, "segregation_energy_eV": -0.9}}, {"form": "interstitial, on the plane", "r²SCAN": {"nearest_site_of_the_clean_cell_A": 1.5, "guest_to_neighbours_A": {"Mo": [2.06, 2.15, 2.17, 2.17], "Ta": [2.1, 2.21]}, "guest_Voronoi_volume_A3": 9.9, "largest_move_of_the_host_A": 0.61, "guest_Bader_charge_e": -1.31, "segregation_energy_eV": -0.9}}, {"form": "interstitial, on the plane", "r²SCAN": {"nearest_site_of_the_clean_cell_A": 1.57, "guest_to_neighbours_A": {"Mo": [2.03, 2.16, 2.19], "Ta": [2.09, 2.21, 2.25]}, "guest_Voronoi_volume_A3": 10.0, "largest_move_of_the_host_A": 0.53, "guest_Bader_charge_e": -1.41, "segregation_energy_eV": -0.83}}, {"form": "in place of Mo, 3.5 Å from the plane (the tightest site)", "r²SCAN": {"site_without_the_guest": {"neighbours": "14 Mo at a mean 2.90 Å", "Voronoi_volume_A3": 15.5}, "guest_off_that_site_A": 0.36, "guest_to_neighbours_A": {"Mo": [2.48, 2.49, 2.55, 2.56, 2.72, 2.84, 2.85, 2.98, 2.98, 3.0]}, "guest_Voronoi_volume_A3": 14.9, "largest_move_of_the_host_A": 0.07, "guest_Bader_charge_e": -0.77, "segregation_energy_eV": 0.4}}], "lowest_form": {"segregation_energy_eV": {"r²SCAN": -1.94, "PBEsol": -1.88, "RPBE": -1.73}, "agreement": "The methods agree on the sign. In r²SCAN, PBEsol and RPBE the interface binds the guest. They span 0.21 eV, or 11% of the largest."}, "cohesion": {"method": "The cell is parted between its two materials by 13 Å of vacuum, with a dipole correction, and relaxed. The change in the work of separation is the guest's energy on the faces less that in its lowest form at the interface (Rice and Wang's measure), so a positive one strengthens it and a negative one embrittles it. This is ideal brittle parting, with no plasticity, and it matters only as far as the guest gathers there. r²SCAN relaxed 3 of the potential's forms on the faces. The two materials stay joined at the cell's second interface.", "lab_check": "This sort missed its lab check, of the sign of a guest's effect on adhesion. With the guest in the lowest form that counted on either face, r²SCAN (in some cases r²SCAN+rVV10) had the right sign in 12 of 13 cases where it lowers a measured adhesion, and in 6 of 11 where it raises one (3 of 11 before we found values on oxides' faces unsound, and stopped counting them). With the guest kept on the wire's face those were 9 of 13 and 9 of 11. Most of the measurements are loose, and a bare face can be far more reactive than a real one.", "doubts": ["Some of these results are doubtful; see the notes after them."], "with_the_guest_on_the_face_of_the_wire": {"form": "in place of Mo, 1.2 Å beneath the outermost plane of the face of Mo, which is only of adatoms, though open to the vacuum", "r²SCAN": {"site_without_the_guest": {"neighbours": "4 Mo at a mean 2.58 Å"}, "guest_off_that_site_A": 1.17, "guest_to_neighbours_A": {"Mo": [2.06, 2.06, 2.25, 2.25]}, "largest_move_of_the_host_A": 0.4, "guest_Bader_charge_e": -0.89, "change_in_work_function_eV": 0.88, "segregation_energy_eV": -2.61}, "change_in_work_of_separation_eV_per_guest": {"r²SCAN": -0.67, "PBEsol": -0.75, "RPBE": -0.58}, "at_this_coverage": {"r²SCAN": {"J_m2": -0.17, "percent_of_the_clean_work": -3.2}}, "agreement": "The methods agree on the sign. In r²SCAN, PBEsol and RPBE it lowers the work of this parting, which isn't the easiest. They span 0.17 eV, or 23% of the largest."}, "with_the_guest_on_the_face_of_the_other_material": {"form": "0.7 Å beyond the outermost plane of the face of Ta, with one Mo site left empty on the other face", "r²SCAN": {"site_without_the_guest": {"neighbours": "4 Mo at a mean 2.58 Å"}, "guest_to_neighbours_A": {"Ta": [2.13, 2.14, 2.32, 2.32]}, "largest_move_of_the_host_A": 0.37, "guest_Bader_charge_e": -1.39, "change_in_work_function_eV": 0.08, "segregation_energy_eV": -3.22}, "change_in_work_of_separation_eV_per_guest": {"r²SCAN": -1.28, "PBEsol": -1.15, "RPBE": -1.04}, "at_this_coverage": {"r²SCAN": {"J_m2": -0.32, "percent_of_the_clean_work": -6.1}}, "agreement": "The methods agree on the sign. In r²SCAN, PBEsol and RPBE it lowers the work of separation of the interface. They span 0.24 eV, or 19% of the largest."}, "notes_on_the_results": {"doubts": ["The site that is left empty held a loosely bound atom. The value with the guest on the Ta includes that gain, while those of guests that leave no site empty don't."]}}, "structure": {"about": "The lowest form at the interface, relaxed in r²SCAN, in Å, from the guest outwards. The interface is normal to z.", "cell": [[8.186, 0.0, 0.0], [-2.729, 7.718, 0.0], [-0.627, 1.257, 22.919]], "atoms": "B 0.00 0.00 0.00; Mo 0.90 1.27 -1.83; Mo -0.91 -1.29 -1.82; Ta 0.08 0.11 2.42; Ta -0.91 2.44 0.46; Ta 1.00 -2.40 0.49; Ta -2.60 0.14 0.49; Ta 2.61 -0.05 0.46; Mo -1.81 1.26 -1.80; Mo 1.80 -1.29 -1.80; Ta -1.68 -2.39 0.55; Ta 1.76 2.48 0.53; Mo -0.03 -0.05 -4.04; Ta -2.71 -0.91 2.99; Ta 0.03 -2.89 2.99; Mo 3.62 1.27 -1.81; Mo -0.02 -3.86 -1.79; Ta -2.44 1.95 2.98; Ta 0.13 3.17 2.94; Ta 2.67 -1.66 2.99; Ta 2.96 1.19 2.94; Ta -3.70 2.67 0.54; Ta 3.75 -2.60 0.54; Mo -0.94 2.53 -4.03; Mo 2.70 -0.04 -4.03; Mo -2.77 -0.06 -4.03; Mo 0.87 -2.63 -4.03; Mo 4.55 -1.30 -1.80; Mo 2.72 -3.88 -1.81; Mo 1.79 2.53 -4.05; Mo -1.86 -2.63 -4.04; Ta -1.12 1.13 5.19; Ta 1.48 -0.72 5.19; Ta -1.21 -1.73 5.25; Ta 1.55 2.18 5.25; Mo -3.66 2.51 -4.01; Mo 3.59 -2.62 -4.01; Mo 0.86 1.21 -6.26; Mo -0.97 -1.37 -6.26; Ta -3.92 0.25 5.25; Mo 1.76 -1.37 -6.26; Mo -1.88 1.21 -6.26; Ta -1.21 4.06 5.25; Mo 5.45 -3.87 -1.82; Ta 4.21 -2.65 5.27; Ta -3.93 3.11 5.25; Ta -5.38 3.99 2.92; Mo 3.58 1.21 -6.26; Mo -0.06 -3.94 -6.26; Ta 0.34 0.20 7.52; Mo 4.49 -1.36 -6.26; Mo 2.67 -3.94 -6.26; Ta -2.44 -0.59 7.54; Ta 0.13 -2.69 7.54; Ta 0.15 3.08 7.54; Ta 2.99 1.36 7.54; Ta 2.94 -1.64 7.53; Ta -2.52 2.22 7.57; Mo -0.09 -0.11 -8.50; Mo -0.99 2.46 -8.49; Mo 2.65 -0.11 -8.50; Mo -2.81 -0.11 -8.49; Mo 0.83 -2.69 -8.50; Mo 1.74 2.45 -8.50; Mo -1.90 -2.69 -8.50; Mo 5.40 -3.94 -6.25; Mo -3.71 2.45 -8.50; Mo 3.56 -2.69 -8.51; Mo -0.84 1.11 9.89; Mo 0.13 -1.44 9.97; Ta -5.37 4.24 7.52; Mo 1.89 1.05 9.97; Mo -2.57 -1.58 9.97; Mo -3.52 1.03 9.94; Mo 2.87 -1.50 10.12; Mo 1.12 3.65 9.97; Mo -1.65 3.67 9.94; Mo 0.80 1.15 -10.71; Mo -1.03 -1.42 -10.71; Mo 1.67 -1.40 -10.73; Mo -1.92 1.14 -10.75; Mo 3.55 1.13 -10.72; Mo -4.33 3.58 9.89; Mo -0.09 -4.00 -10.72; Mo 4.44 -1.44 -10.72; Mo 2.62 -4.01 -10.71; Mo 5.39 -4.03 -10.73"}, "notes_on_the_results": {"doubts": ["One added Mo atom has entered the first layer of Ta, so this interface isn't quite sharp, and further mixing wasn't tried."]}, "run_times": ["relaxations with the learned potential PET-MAD, which propose the guest's sites, 4 runs (87 to 128 atoms): 59 to 199 s each on 16 vCPUs (AMD EPYC).", "r²SCAN relaxation, 22 runs (87 to 129 atoms): 170 to 2,573 s each on 8 vCPUs (AMD EPYC, Intel Xeon).", "r²SCAN single point, with a search for lower electronic states, in the DFT code, 3 runs (87 to 128 atoms): 340 to 4,429 s each on 16 vCPUs (AMD EPYC, Intel Xeon).", "r²SCAN single point, with a search for lower electronic states, in the DFT code (129 atoms): 31 s on one H100.", "r²SCAN single point, with a search for lower electronic states, in the DFT code, 2 runs (87 to 128 atoms): 36 to 54 s each on one H200.", "PBEsol stresses of the perfect crystal, for its lattice, in the DFT code (1 atoms): 5 s on 16 vCPUs (AMD EPYC).", "PBEsol single point, with a search for lower electronic states, in the DFT code (129 atoms): 24 s on one H200.", "PBEsol single point, with a search for lower electronic states, in the DFT code (128 atoms): 144 s on 16 vCPUs (AMD EPYC).", "RPBE stresses of the perfect crystal, for its lattice, in the DFT code (1 atoms): 4 s on 16 vCPUs (AMD EPYC).", "RPBE single point, with a search for lower electronic states, in the DFT code, 2 runs (87 to 129 atoms): 24 to 27 s each on one H100.", "RPBE single point, with a search for lower electronic states, in the DFT code (128 atoms): 100 s on 16 vCPUs (AMD EPYC).", "r²SCAN single point, with a search for lower electronic states, in the DFT code, 8 runs (87 to 88 atoms): 755 to 1,424 s each on 8 vCPUs (AMD EPYC, Intel Xeon).", "PBEsol single point, with a search for lower electronic states, in the DFT code, 4 runs (87 atoms): 345 to 770 s each on 8 vCPUs (AMD EPYC, Intel Xeon).", "RPBE single point, with a search for lower electronic states, in the DFT code, 4 runs (87 atoms): 315 to 1,009 s each on 8 vCPUs (AMD EPYC, Intel Xeon).", "r²SCAN single point, with a search for lower electronic states, in the DFT code, in which at least one calculation stopped for want of memory, 3 runs (87 atoms): 271 to 2,020 s each on 8 vCPUs (AMD EPYC, Intel Xeon).", "PBEsol single point, with a search for lower electronic states, in the DFT code (87 atoms): 24 s on one H100."]}